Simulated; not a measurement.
{"formula": "TiRu7O16", "space_group": "Immm", "property": "pair of antisites", "of": {"defect": "Ru and Ti on each other's sites", "charge": 0}, "method": {"name": "r²SCAN supercell, relaxed in a fixed cell", "program": "dft", "known_error": "It wasn't checked against measurement; in seven tests a larger cell changed it by up to 0.34 eV, and may change it by more where the two atoms aren't neighbours or leave their sites."}, "notes": ["Those differ slightly, which adds to the error of any difference between the runs, and can by itself fail a check.", "Two nearby atoms of unlike elements, from among Ru and Ti, were exchanged in a ferrimagnetic supercell of 96 atoms that repeats every 9.1 Å, and all atoms were relaxed in the fixed cell.", "An element's sites are numbered in the order in which the structure lists them.", "The remaining notes are on the crystal's structure and ground state.", "Without a U, r²SCAN can turn an insulating oxide or halide with moments into a metal.", "r²SCAN can give a metal moments that are too large, or that the real one lacks, and can choose the wrong order."], "caution": "The crystal's structure or ground state is in some doubt; see the notes after the results.", "structure": {"cell": {"a": 6.401, "b": 6.406, "c": 12.325}, "sites": [["Ti", "2a", 0, 0, 0], ["Ru", "2c", 0.5, 0.5, 0], ["Ru", "4i", 0, 0, 0.2483], ["Ru", "4j", 0.5, 0, 0.126], ["Ru", "4j", 0.5, 0, 0.3744], ["O", "4e", 0.3061, 0, 0], ["O", "4f", 0.1958, 0.5, 0], ["O", "8l", 0, 0.1962, 0.374], ["O", "8l", 0, 0.1973, 0.1222], ["O", "8m", 0.3018, 0, 0.2499]], "relaxed_in": "r²SCAN", "starting_structure": "an ordered model of a disordered alloy, made by putting other elements into a structure from the Materials Project or the Crystallography Open Database and relaxing it with the learned potential PET-OMat"}, "values": {"energy_to_exchange_two_nearby_atoms_eV": -0.19}, "ground_state": {"method": "r²SCAN", "program": "dft", "energy_above_hull_meV_per_atom": 22, "magnetic_order": "ferrimagnetic"}, "notes_on_the_results": {"notes": ["The cheapest pair is Ru4–Ti (3.56 Å), whose exchange takes −0.19 eV. Since that is below zero, the crystal is lower with some atoms exchanged than in this order.", "The mean distance to the atoms that were nearest to each site goes from 1.97 to 1.96 Å with Ti on Ru4's site (6 O) and from 1.96 to 1.98 Å with Ru on Ti's site (6 O).", "The exchanged atoms' moments: Ru −0.8 μB, against +0.9 on its own site. Each is counted in a sphere whose size follows the atom's shortest bond, so part of a change can come from that. It changes the crystal's net moment by −3.76 μB.", "A learned potential (PET-OMat) gave DFT its first guesses, and found no other low minimum by pushing the atoms around this pair, leaving aside any in which it goes back. Also relaxed: Ru3–Ti (3.56 Å), 0.02 eV higher; Ru2–Ti (3.06 Å), 0.12 eV higher; Ru1–Ti (4.53 Å), 0.13 eV higher.", "The remaining notes are on the crystal's structure and ground state.", "The ground state leaves out spin–orbit coupling, which is strong on Ru, and can change or remove the moments, and with them the order and any gap."]}, "run_times": {"this_property": ["The learned potential PET-OMat, relaxations of a supercell with an antisite pair (96 atoms, 4 defect positions): 47 s on 16 vCPUs (AMD EPYC).", "r²SCAN relaxation in a fixed cell, 2 runs (96 atoms, 3×3×3 k-mesh, spin-polarised, 9 steps): 52 min each on 16 vCPUs (AMD EPYC).", "r²SCAN single point, 11 runs (spin-polarised): from 15 s (24 atoms, 108 k-points) to 13 min (96 atoms, 150 k-points) on 16 vCPUs, summing to 33 min.", "r²SCAN single point, 2 runs (96 atoms, 150 k-points, spin-polarised): 7.1 to 7.7 min each on 32 vCPUs (AMD EPYC).", "r²SCAN single point, 5 runs (96 atoms, spin-polarised): from 4.4 min (3×3×3 k-mesh) to 93 min (150 k-points) on 16 vCPUs (AMD EPYC), summing to 2.1 h.", "r²SCAN relaxation in a fixed cell, 3 runs (96 atoms, 3×3×3 k-mesh, spin-polarised): from 1.9 min (4 steps) to 5.1 min (8 steps) on 16 vCPUs (AMD EPYC), summing to 12 min.", "Together these used 82 vCPU-hours.", "Its runs, timed or not, include those on the perfect crystal."]}}